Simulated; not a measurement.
{"formula": "K2AgCuF6", "space_group": "Fm-3m", "property": "Bader charges", "method": {"name": "r²SCAN+U (U = 3 eV on Cu), with Bader's analysis of the density", "program": "our DFT code", "known_error": "In our tests on over 100 crystals, our DFT code's and VASP's mean charges of an element differed by 0.01 e in the median, and by about 0.3 e at most, in perchlorates, where our DFT code's match a calculation with all the electrons."}, "notes": ["A Bader charge is not an oxidation state: in a salt it's usually smaller, and in an alloy it also counts how the atoms share the space.", "Our own script averages the atoms' charges, and gives any maximum of the density on a bond between two like atoms of a non-metal or metalloid to those atoms.", "The remaining notes are on the crystal's structure and ground state.", "In our tests on five chlorides and bromides, the gap in r²SCAN with a U was up to 1.5 eV too narrow. We have tested no fluoride, whose gap may be several eV too narrow.", "r²SCAN+U can choose the wrong magnetic order, or give one to a crystal that really has none.", "Where Cu is beyond divalent, the gap and the moments can be false: r²SCAN with a U gave both to LaCuO₃, whose films are paramagnetic metals (Wang et al., arXiv:2504.07369, 2025)."], "values": {"mean_charges_e": {"K": 0.91, "Ag": 1.02, "Cu": 1.59, "F": -0.74}, "mean_basin_volumes_Å3": {"K": 19.2, "Ag": 15.7, "Cu": 7.5, "F": 14.1}}, "structure": {"cell": {"a": 8.363}, "sites": [["K", "8c", 0.25, 0.25, 0.25], ["Ag", "4a", 0, 0, 0], ["Cu", "4b", 0.5, 0.5, 0.5], ["F", "24e", 0.2697, 0, 0]], "relaxed_in": "r²SCAN+U (U = 3 eV on Cu)", "starting_structure": "a calculated one from the Open Quantum Materials Database"}, "ground_state": {"method": "r²SCAN+U", "program": "our DFT code", "energy_above_hull_meV_per_atom": 19, "magnetic_order": "antiferromagnetic"}, "notes_on_the_results": {"notes": ["The remaining notes are on the crystal's structure and ground state.", "Another structure of this formula, one from OQMD in space group P2_1/c, lies 12 meV per atom below the crystal."]}, "run_times": {"this_property": ["Our DFT code, r²SCAN+U single point with Bader charges (20 atoms, 196 k-points, spin-polarised): 50 s on 16 vCPUs (Intel Xeon)."]}}